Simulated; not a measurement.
{"material": "R-3m As(0001) on R-3c GaF₃(0001)", "family": "metals on semiconductors and insulators", "design": {"substrate": "GaF3", "film": "As", "fit": 1}, "method": "One abrupt interface between two stoichiometric slabs in vacuum, at 0 K, with the film strained to the substrate. Indices are on the axes of each space group's standard setting. Each crystal was relaxed beforehand in r²SCAN+rVV10 in VASP. The learned potential PET-MAD ranked its faces and endings, and with D3 chose the arrangement, and but for magnetic metals and some other magnets set the film's thinning and inner displacements and each slab's far face, which DFT holds as they are. r²SCAN+rVV10 in our DFT code (PAW, 480 eV, dipole correction) relaxed up to 6 Å on each side of the interface, and the same atoms of each slab alone, for up to three pairs of endings. The values are those of the pair with the highest work of separation less the cost of its two cuts, which is the potential's less what the bare slabs gain in DFT. That pair's bare substrate is then looked up in a table, made once beforehand, of the slabs that this library's calculations relaxed for the same cut of that face. The lowest in the same cell and on the same k-mesh is taken, unless one on another mesh, or in a smaller cell that tiles this one, is clearly lower. Any with more paired anions is passed over. The table's slab is run as it stands, in this cell and on this k-mesh, and here it's 0.20 J/m² lower than the search's own. So the work of separation, the substrate's bare levels and the dipole are that slab's. The bare film is the search's own, and may not be its lowest. The film is then joined to that slab again, as it is wherever under 0.5 J/m² of work is left. On that build the new cell ends 0.12 J/m² below the first, so it's reported, and its positions from the learned potential are that placing's. The single points of both bare slabs are then that build's too, as are the bulk runs that line the slabs up. HSE06's edges are from an earlier build, and keep the places that they have there against the middle of r²SCAN+rVV10's gap. Band edges are those of the unstrained bulk crystals in HSE06, plus any spin–orbit shift, lined up by the atoms' potentials in each slab's middle, and followed to the interface along any field there. The spin–orbit shifts of GaF₃ are from r²SCAN in VASP.", "check_against_measurements": {"summary": "The barriers were compared with published measurements on 249 pairs, whatever face was measured and with a pair's two barriers related by its measured gap, and were 0.45 eV off for electrons and 0.53 for holes (root mean square), with the largest misses on wide gaps. Their differences between two substrates under one metal beat predicting none, though for electrons only narrowly without the gaps of over 5 eV, but those between two metals on one substrate didn't: they were 0.44 eV off against 0.38, though 70% of those measured at 0.2 eV or more had the right sign. The works were compared with those of 62 pairs, mostly from liquid drops on ceramics or glass and then raised by 28% (the median by which the solid metals' calculated surface energies exceed their liquids' measured surface tensions), and were 0.76 J/m² too high on average, most of all on nitrides, SiC and diamond, and their differences were worse than predicting none (1.04 against 0.54 J/m²). The dipole is unchecked. Where two metals' barriers were calculated to differ by 0.65 eV or more, the measured difference was typically a third of that, so a ranking of metals is the calculation's, and may not hold in real contacts. The 25 electron barriers that were calculated at 0.6 eV or less, with 1.5 eV or more for holes, were 0.5 eV too low on average. About a fifth of the library was added after this comparison: most of its magnets, ordered alloys and semimetals, every crystal of over 24 atoms, and those with Pr, Nd or a noble gas. Eleven electron barriers with those metals, seven of them Cr's, were then 0.77 eV off, or 0.43 without Cr on BN, which was 2.2 eV too low. Three more were stopped unfinished.", "properties": {"electron barrier": {"bar": "missed, with an error in a change of substrate of 0.63 eV, against a bar of 0.40 and 1.31 for predicting no change", "least_change_taken_as_resolved": "0.65 eV"}, "hole barrier": {"bar": "missed, with an error in a change of substrate of 0.80 eV, against a bar of 0.40 and 1.71 for predicting no change", "least_change_taken_as_resolved": "0.8 eV"}}, "failed": {"a barrier's change between two metals on one substrate": "an error of 0.44 eV, against a bar of 0.40 and 0.38 for predicting no change", "work of separation": "an error in a change of 1.04 J/m², against a bar of 0.45 and 0.54 for predicting no change"}}, "known_limit": "Against measurements of liquid metals on crystals with a gap, this method's works of separation did worse than predicting no change. They are those of ideal, clean faces, and can be many times the measured ones, above all on diamond, SiC and nitrides. Our DFT code often warns that a k-mesh, which is shifted off Γ, lacks the crystal's symmetry. For 107 bulk crystals with that warning, the HSE06 gaps were within 0.1 eV of VASP's. Its effect on the slabs is untested.", "warnings": ["Nothing tests how far the two crystals would react in time, or whether this interface could be grown. Other faces, endings or oxygen contents can give very different values."], "caution": "Some of these results are doubtful; see the notes after them.", "substrate": {"formula": "GaF3", "space_group": "R-3c", "lattice_lengths_A": [4.829, 4.829, 13.186], "face": "(0001)", "cells_in_the_ending": 2, "outer_planes_before_relaxing": "F₃, Ga₂ at 1.1 Å, F₆ at 2.2 Å", "on_the_relaxed_bare_face": "each element's outermost atom lies at a depth of 0.0 Å for F and 1.5 Å for Ga", "hse06_gap_eV": 7.76, "r2scan_rvv10_gap_without_spin_orbit_coupling_eV": 6.19, "spin_orbit_coupling_included": true, "bare_ionisation_energy_eV": 13.46, "bare_electron_affinity_eV": 5.7}, "film": {"formula": "As", "space_group": "R-3m", "lattice_lengths_A": [3.765, 3.765, 10.711], "face": "(0001)", "cells_in_the_ending": 1, "outer_planes_before_relaxing": "As, As at 1.3 Å", "note": "The lattice lengths are the unstrained crystal's, and the bare levels the strained film's.", "bare_work_function_eV": 4.27}, "fit": "7 cells of As(0001) on 4 of GaF₃(0001), with [5-4-10] along [1-210], in 80.8 Å² and 200 atoms; the film is strained by −3.0% and −3.0% in the plane and +6.6% along its normal", "values": {"electron_barrier_eV": 0.21, "hole_barrier_eV": 7.55, "work_of_separation_J_per_m2": 0.21, "shortest_distance_across_A": 3.05, "interface_dipole_eV": -1.64}, "standard_errors": {"electron_barrier_eV": 0.2, "hole_barrier_eV": 0.2, "interface_dipole_eV": 0.2}, "definitions": {"electron_barrier_eV": "The substrate's conduction edge less the Fermi level.", "hole_barrier_eV": "The Fermi level less the substrate's valence edge.", "work_of_separation_J_per_m2": "The energy to part the interface into two relaxed slabs, with the film still strained.", "shortest_distance_across_A": "The shortest distance between an atom of the substrate and one of the film.", "interface_dipole_eV": "How far joining raises the film's levels against the substrate's, from where a common vacuum level puts them.", "standard_errors": "Rough allowances for tied endings, a field in a slab, charge in r²SCAN's bands or a semimetal's gap on the k-mesh. They aren't statistical, and leave out the method's own error."}, "search": ["the learned potential PET-MAD, with D3's dispersion, relaxed 64 placings of 2 pairs of endings, and has a work of separation of 0.58 J/m² for the first joined cell, against its own bare slabs", "GaF₃(0001) is made neutral by a partly filled outer plane, and ends, before relaxing and in 2 cells of its face, in F₃, Ga₂ at 1.1 Å, F₆ at 2.2 Å", "As ends, before relaxing and in one cell of its face, in As, As at 1.3 Å"], "other_endings": ["with GaF₃ ending in F, Ga at 1.1 Å, F₅ at 2.2 Å, the search's own cells rank 0.01 J/m² behind in the same DFT, and that pair was taken no further"], "bonding": "shortest distance across 3.05 Å (As–F, the film's atom first); contacts within 1.17 times their covalent radii and 0.7 Å of both atoms' shortest: none", "structure": {"cell_A": [[-9.658, 0.0, 0.0], [4.829, -8.364, 0.0], [0.0, 0.0, 50.4]], "symbols": "F F F Ga Ga F F F F F F Ga Ga F F F F F F Ga Ga F F F F F F Ga Ga F F F F F F Ga Ga F F F F F F Ga Ga F F F F F F Ga Ga F F F F F F Ga Ga F F F F F F Ga Ga F F F F F F Ga Ga F F F F F F Ga Ga F F F F F F Ga Ga F F F F F F Ga Ga F F F F F F Ga Ga F F F F F F Ga Ga F F F F F F Ga Ga F F F F F F Ga Ga F F F F F F Ga Ga F F F As As As As As As As As As As As As As As As As As As As As As As As As As As As As As As As As As As As As As As As As As As As As As As As As As As As As As As As As", "substrate_atoms": 144, "positions_from_the_learned_potential_A": [[-3.82, -3.09, 6.77], [0.06, -2.41, 6.57], [-4.21, -7.08, 7.16], [-2.65, -7.05, 7.96], [0.11, -2.75, 8.23], [-0.93, -1.52, 9.12], [-0.62, -4.23, 9.01], [-3.39, -2.65, 9.23], [-3.24, -5.72, 9.2], [-5.48, -4.32, 9.12], [3.97, -6.91, 9.3], [-0.06, -5.63, 10.25], [-4.75, -5.56, 10.3], [-1.54, -5.42, 11.38], [-1.74, -2.8, 11.36], [0.88, -4.37, 11.33], [-6.33, -5.43, 11.37], [-4.16, -6.98, 11.39], [-3.94, -4.28, 11.39], [-2.41, -4.17, 12.49], [2.41, -4.19, 12.46], [1.54, -2.92, 13.57], [-0.66, -1.39, 13.57], [-0.88, -4.05, 13.57], [-3.29, -2.92, 13.57], [-3.07, -5.58, 13.57], [-5.71, -4.05, 13.57], [-0.0, -2.79, 14.67], [-2.41, -6.97, 14.67], [-1.54, -2.66, 15.76], [0.66, -4.18, 15.76], [-6.37, -5.7, 15.76], [-3.95, -6.84, 15.76], [-4.17, -4.18, 15.76], [-1.54, -5.7, 15.76], [0.0, -5.58, 16.86], [-4.83, -5.58, 16.86], [-5.71, -4.31, 17.96], [-5.49, -6.97, 17.96], [-0.88, -1.27, 17.96], [-0.88, -4.31, 17.96], [-3.07, -2.79, 17.96], [-3.29, -5.45, 17.96], [2.41, -4.18, 19.06], [-2.41, -4.18, 19.06], [0.88, -4.05, 20.16], [0.66, -1.39, 20.16], [-3.95, -7.1, 20.16], [-3.95, -4.05, 20.16], [-1.76, -5.58, 20.16], [-1.54, -2.92, 20.16], [-0.02, -2.8, 21.26], [-4.81, -2.78, 21.25], [-3.31, -5.68, 22.28], [-5.52, -4.16, 22.33], [3.94, -6.83, 22.33], [-0.87, -1.54, 22.37], [-0.62, -4.17, 22.44], [-3.32, -2.59, 22.38], [-4.83, -5.56, 23.37], [0.06, -5.55, 23.54], [-6.23, -5.48, 24.67], [-4.14, -6.95, 24.39], [-5.26, -3.5, 26.33], [-3.84, -4.37, 24.42], [-1.86, -2.79, 24.63], [1.03, -4.35, 24.59], [-6.97, -4.07, 25.63], [-3.51, -3.09, 25.71], [1.87, -4.08, 27.13], [-3.87, -1.5, 24.79], [-0.25, -7.52, 27.18], [-1.4, -7.27, 6.77], [2.48, -6.6, 6.57], [-6.63, -2.89, 7.16], [-5.06, -2.87, 7.96], [2.52, -6.93, 8.23], [1.49, -5.7, 9.12], [-3.04, -0.05, 9.01], [-0.98, -6.83, 9.23], [-5.66, -1.54, 9.2], [-7.89, -0.14, 9.12], [1.56, -2.72, 9.3], [-2.48, -1.45, 10.25], [-7.17, -1.38, 10.3], [-3.96, -1.24, 11.38], [0.67, -6.98, 11.36], [-1.54, -0.18, 11.33], [-8.75, -1.25, 11.37], [-6.57, -2.79, 11.39], [-6.36, -0.1, 11.39], [0.0, -8.35, 12.49], [-0.01, -0.01, 12.46], [3.95, -7.1, 13.57], [1.76, -5.58, 13.57], [1.54, -8.24, 13.57], [-0.88, -7.1, 13.57], [-5.49, -1.39, 13.57], [-3.29, -8.24, 13.57], [2.41, -6.97, 14.67], [-4.83, -2.79, 14.67], [0.88, -6.84, 15.76], [-1.76, 0.0, 15.76], [-8.78, -1.52, 15.76], [-6.37, -2.66, 15.76], [-6.59, 0.0, 15.76], [-3.95, -1.52, 15.76], [-2.41, -1.39, 16.86], [-7.24, -1.39, 16.86], [-8.12, -0.13, 17.96], [-7.9, -2.79, 17.96], [1.54, -5.45, 17.96], [-3.29, -0.13, 17.96], [-0.66, -6.97, 17.96], [-5.71, -1.27, 17.96], [0.0, 0.0, 19.06], [-4.83, 0.0, 19.06], [3.29, -8.24, 20.16], [3.07, -5.58, 20.16], [-6.37, -2.92, 20.16], [-1.54, -8.24, 20.16], [-4.17, -1.39, 20.16], [0.88, -7.1, 20.16], [2.4, -6.98, 21.26], [-2.4, -6.96, 21.25], [-5.72, -1.49, 22.28], [-3.1, -8.35, 22.33], [1.52, -2.65, 22.33], [1.55, -5.73, 22.37], [1.79, -8.36, 22.44], [-0.9, -6.77, 22.38], [-7.24, -1.38, 23.37], [-2.36, -1.37, 23.54], [-8.65, -1.3, 24.67], [-6.55, -2.77, 24.39], [-2.84, -7.68, 26.33], [-6.26, -0.19, 24.42], [0.56, -6.98, 24.63], [-1.38, -0.17, 24.59], [-4.56, -8.26, 25.63], [-1.09, -7.27, 25.71], [4.28, -8.26, 27.13], [-1.46, -5.68, 24.79], [-2.66, -3.33, 27.18], [-2.39, -8.19, 43.83], [-6.53, -1.82, 42.49], [-5.84, -3.81, 39.45], [-2.39, -8.19, 38.13], [-6.53, -1.81, 35.64], [-5.84, -3.81, 34.31], [-2.39, -8.19, 31.27], [-6.53, -1.82, 29.92], [-5.15, -5.8, 43.83], [-4.46, -7.79, 42.49], [-8.6, -1.42, 39.45], [-5.15, -5.8, 38.13], [-4.46, -7.79, 35.64], [-8.6, -1.42, 34.31], [-5.15, -5.8, 31.27], [-4.46, -7.8, 29.92], [-1.01, -1.02, 43.83], [-0.32, -3.01, 42.49], [0.37, -5.0, 39.45], [-1.01, -1.02, 38.13], [-0.32, -3.01, 35.64], [0.37, -5.0, 34.31], [-1.01, -1.03, 31.27], [-0.32, -3.02, 29.92], [1.75, -3.41, 43.83], [2.44, -5.4, 42.49], [3.13, -7.39, 39.45], [1.75, -3.41, 38.13], [2.44, -5.4, 35.64], [3.13, -7.39, 34.31], [1.74, -3.41, 31.27], [2.43, -5.41, 29.92], [1.06, -7.0, 43.83], [-3.08, -0.62, 42.49], [-2.39, -2.61, 39.45], [1.06, -6.99, 38.13], [-3.08, -0.62, 35.64], [-2.39, -2.61, 34.31], [1.05, -7.0, 31.27], [-3.08, -0.63, 29.92], [-4.46, -2.22, 43.83], [-3.77, -4.21, 42.49], [-3.08, -6.2, 39.45], [-4.46, -2.21, 38.13], [-3.77, -4.2, 35.64], [-3.08, -6.2, 34.31], [-4.46, -2.22, 31.27], [-3.77, -4.21, 29.92], [-1.7, -4.61, 43.83], [-1.01, -6.6, 42.49], [-5.15, -0.22, 39.45], [-1.7, -4.6, 38.13], [-1.01, -6.59, 35.64], [-5.15, -0.22, 34.31], [-1.7, -4.61, 31.27], [-1.01, -6.6, 29.92]], "relaxed_positions_A": [[-3.82, -3.09, 6.77], [0.06, -2.41, 6.57], [-4.21, -7.08, 7.16], [-2.65, -7.05, 7.96], [0.11, -2.75, 8.23], [-0.93, -1.52, 9.12], [-0.62, -4.23, 9.01], [-3.39, -2.65, 9.23], [-3.24, -5.72, 9.2], [-5.48, -4.32, 9.12], [3.97, -6.91, 9.3], [-0.06, -5.63, 10.25], [-4.75, -5.56, 10.3], [-1.54, -5.42, 11.38], [-1.74, -2.8, 11.36], [0.88, -4.37, 11.33], [-6.33, -5.43, 11.37], [-4.16, -6.98, 11.39], [-3.94, -4.28, 11.39], [-2.41, -4.17, 12.49], [2.41, -4.19, 12.46], [1.54, -2.92, 13.57], [-0.66, -1.39, 13.57], [-0.88, -4.05, 13.57], [-3.29, -2.92, 13.57], [-3.07, -5.58, 13.57], [-5.71, -4.05, 13.57], [0.0, -2.79, 14.67], [-2.41, -6.97, 14.67], [-1.54, -2.66, 15.76], [0.66, -4.18, 15.76], [-6.37, -5.7, 15.76], [-3.95, -6.84, 15.76], [-4.17, -4.18, 15.76], [-1.54, -5.7, 15.76], [0.0, -5.58, 16.86], [-4.83, -5.58, 16.86], [-5.71, -4.31, 17.96], [-5.49, -6.97, 17.96], [-0.88, -1.27, 17.96], [-0.88, -4.31, 17.96], [-3.07, -2.79, 17.96], [-3.29, -5.45, 17.96], [2.41, -4.18, 19.06], [-2.41, -4.18, 19.06], [0.88, -4.05, 20.16], [0.66, -1.39, 20.16], [-3.95, -7.1, 20.16], [-3.95, -4.05, 20.16], [-1.76, -5.58, 20.16], [-1.54, -2.92, 20.16], [-0.02, -2.8, 21.25], [-4.81, -2.78, 21.24], [-3.3, -5.69, 22.3], [-5.51, -4.16, 22.36], [3.93, -6.83, 22.35], [-0.86, -1.55, 22.38], [-0.63, -4.17, 22.46], [-3.31, -2.6, 22.39], [-4.83, -5.56, 23.38], [0.05, -5.55, 23.54], [-6.23, -5.47, 24.71], [-4.14, -6.95, 24.44], [-5.26, -3.5, 26.37], [-3.84, -4.38, 24.46], [-1.87, -2.78, 24.66], [1.03, -4.36, 24.62], [-6.98, -4.05, 25.63], [-3.52, -3.05, 25.71], [1.85, -3.97, 27.14], [-3.88, -1.47, 24.78], [-0.22, -7.75, 27.14], [-1.4, -7.27, 6.77], [2.48, -6.6, 6.57], [-6.63, -2.89, 7.16], [-5.06, -2.87, 7.96], [2.52, -6.93, 8.23], [1.49, -5.7, 9.12], [-3.04, -0.05, 9.01], [-0.98, -6.83, 9.23], [-5.66, -1.54, 9.2], [-7.89, -0.14, 9.12], [1.56, -2.72, 9.3], [-2.48, -1.45, 10.25], [-7.17, -1.38, 10.3], [-3.96, -1.24, 11.38], [0.67, -6.98, 11.36], [-1.54, -0.18, 11.33], [-8.75, -1.25, 11.37], [-6.57, -2.79, 11.39], [-6.36, -0.1, 11.39], [0.0, -8.35, 12.49], [-0.01, -0.01, 12.46], [3.95, -7.1, 13.57], [1.76, -5.58, 13.57], [1.54, -8.24, 13.57], [-0.88, -7.1, 13.57], [-5.49, -1.39, 13.57], [-3.29, -8.24, 13.57], [2.41, -6.97, 14.67], [-4.83, -2.79, 14.67], [0.88, -6.84, 15.76], [-1.76, 0.0, 15.76], [-8.78, -1.52, 15.76], [-6.37, -2.66, 15.76], [-6.59, 0.0, 15.76], [-3.95, -1.52, 15.76], [-2.41, -1.39, 16.86], [-7.24, -1.39, 16.86], [-8.12, -0.13, 17.96], [-7.9, -2.79, 17.96], [1.54, -5.45, 17.96], [-3.29, -0.13, 17.96], [-0.66, -6.97, 17.96], [-5.71, -1.27, 17.96], [0.0, 0.0, 19.06], [-4.83, 0.0, 19.06], [3.29, -8.24, 20.16], [3.07, -5.58, 20.16], [-6.37, -2.92, 20.16], [-1.54, -8.24, 20.16], [-4.17, -1.39, 20.16], [0.88, -7.1, 20.16], [2.4, -6.98, 21.25], [-2.4, -6.96, 21.24], [-5.72, -1.5, 22.27], [-3.12, -8.34, 22.34], [1.52, -2.68, 22.33], [1.55, -5.72, 22.38], [1.79, -8.35, 22.44], [-0.91, -6.77, 22.4], [-7.25, -1.39, 23.34], [-2.36, -1.36, 23.53], [-8.65, -1.33, 24.66], [-6.53, -2.76, 24.4], [-2.85, -7.71, 26.37], [-6.28, -0.19, 24.4], [0.56, -6.98, 24.65], [-1.38, -0.16, 24.6], [-4.56, -8.3, 25.61], [-1.09, -7.31, 25.7], [4.3, -8.49, 27.13], [-1.45, -5.69, 24.85], [-2.69, -3.16, 27.22], [-2.39, -8.19, 43.62], [-6.53, -1.81, 42.28], [-5.83, -3.8, 39.24], [-2.39, -8.18, 37.91], [-6.52, -1.81, 35.42], [-5.83, -3.8, 34.1], [-2.39, -8.2, 31.26], [-6.56, -1.8, 29.85], [-5.15, -5.8, 43.62], [-4.46, -7.79, 42.28], [-8.59, -1.41, 39.24], [-5.14, -5.79, 37.91], [-4.45, -7.78, 35.42], [-8.59, -1.41, 34.1], [-5.17, -5.8, 31.32], [-4.47, -7.76, 29.95], [-1.01, -1.02, 43.62], [-0.32, -3.01, 42.28], [0.37, -5.0, 39.24], [-1.01, -1.01, 37.91], [-0.31, -3.0, 35.42], [0.38, -4.99, 34.1], [-1.04, -1.04, 31.19], [-0.35, -3.02, 29.84], [1.75, -3.41, 43.62], [2.44, -5.4, 42.28], [3.13, -7.39, 39.24], [1.75, -3.4, 37.91], [2.45, -5.39, 35.42], [3.13, -7.38, 34.1], [1.72, -3.4, 31.19], [2.45, -5.42, 29.91], [1.06, -6.99, 43.62], [-3.08, -0.62, 42.28], [-2.39, -2.61, 39.24], [1.06, -6.99, 37.91], [-3.07, -0.61, 35.42], [-2.39, -2.6, 34.1], [1.05, -7.01, 31.21], [-3.09, -0.62, 29.83], [-4.46, -2.21, 43.62], [-3.77, -4.2, 42.28], [-3.08, -6.19, 39.24], [-4.45, -2.21, 37.91], [-3.76, -4.2, 35.42], [-3.07, -6.19, 34.1], [-4.48, -2.2, 31.18], [-3.81, -4.24, 29.93], [-1.7, -4.6, 43.62], [-1.01, -6.59, 42.28], [-5.14, -0.22, 39.24], [-1.7, -4.6, 37.91], [-1.0, -6.59, 35.42], [-5.14, -0.21, 34.1], [-1.71, -4.58, 31.24], [-1.05, -6.58, 29.92]], "largest_force_eV_per_A": 0.057}, "notes_on_the_results": {"warnings": ["GaF₃'s bare levels, and so the dipole, are those of its partly filled plane, and may be far from a real surface's. So may the line-up, where the crystals hardly bond.", "The Fermi level has reached r²SCAN's own conduction band, whose carriers hold it back, so the barriers are less sure. The edges are read just behind the relaxed atoms.", "As has few states at its Fermi level, which its faces, strain or doping can therefore move, and it's calculated without spin–orbit coupling.", "The joined cell has rearranged, moving an atom of F in GaF₃ by 2.5 Å, and another search could end elsewhere.", "Alone, the slab of GaF₃ has rearranged, moving an atom of F by 2.3 Å, much as in the joined cell. Its bare levels are that slab's, and the work is measured against it.", "The calculated cell of GaF₃ differs in shape from its measured one by over 5%, so the fit and the strains may not be the real crystal's.", "The comparison with measurements had each search's own bare slabs and joined cell, so it doesn't test a work that is found this way."]}, "run_times": ["structure search with the learned potential PET-MAD and D3 (200 atoms): 1,001 s on 16 vCPUs (Intel Xeon).", "r²SCAN+rVV10 potentials and edges of a bulk crystal in our DFT code (8 atoms): 7 s on 16 vCPUs (AMD EPYC).", "HSE06 band edges of a bulk crystal in our DFT code (8 atoms): 15 s on 16 vCPUs (Intel Xeon).", "r²SCAN+rVV10 relaxation of a slab in our DFT code, 5 runs (56 to 200 atoms): 29 to 1,174 s each on 16 vCPUs (AMD EPYC, Intel Xeon).", "r²SCAN+rVV10 single point of a slab in our DFT code, 4 runs (144 to 200 atoms): 175 to 456 s each on 60 vCPUs (AMD EPYC, Intel Xeon).", "r²SCAN+rVV10 single point of a slab in our DFT code (56 atoms): 127 s on 16 vCPUs (Intel Xeon).", "r²SCAN+rVV10 single point of the table's slab in our DFT code (144 atoms): 262 s on 60 vCPUs (Intel Xeon).", "r²SCAN+rVV10 single point of a slab in our DFT code, 2 runs (200 atoms): 521 to 795 s each on 60 vCPUs (AMD EPYC, Intel Xeon).", "r²SCAN+rVV10 single point of a slab in our DFT code (144 atoms): 142 s on 32 vCPUs (Intel Xeon).", "r²SCAN+rVV10 single point of a slab in our DFT code (56 atoms): 226 s on 16 vCPUs (Intel Xeon).", "potentials and band edges of a bulk crystal in our DFT code, in r²SCAN+rVV10 (8 atoms): 5 s on 16 vCPUs (AMD EPYC).", "search of a film's placings with the learned potential PET-MAD and D3 (200 atoms): 121 s on 16 vCPUs (Intel Xeon).", "r²SCAN+rVV10 relaxation of a slab in our DFT code (200 atoms): 599 s on 32 vCPUs (Intel Xeon).", "HSE06 band edges of GaF₃, at listed points and over the zone, in our DFT code (8 atoms): 14 s on 16 vCPUs (AMD EPYC)."]}